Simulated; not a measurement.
{"formula": "CaPuI6", "space_group": "R-3", "property": "effective masses", "method": {"name": "r²SCAN+rVV10 without spin–orbit coupling or phonons, as the bare bands' conductivity masses, averaged over each edge's carriers at 300 K", "program": "The DFT code and BoltzTraP2 26.3.1", "known_error": "We have no test on magnets or on bands as narrow as its electrons', whose masses depend strongly on the functional, and whose real carriers often hop as small polarons."}, "notes": ["A carrier's mass is the harmonic mean over directions.", "The distance to the next band is the least at one k-point, among the states within 0.1 eV of the edge.", "A density-of-states mass is that of one band with both spins which would hold as many carriers.", "The moments are held in their order, which a real crystal may have lost at 300 K. Another order, even of nearly the same energy, can halve or double a heavy mass.", "In reality an actinide's 5f bands are much changed by spin–orbit coupling and by correlation, which are left out, so the figures for any edge that is made of them are only a rough guide.", "Coordinates of k are in the reciprocal axes of the conventional cell.", "The remaining notes are on the crystal's structure and ground state.", "A partly filled 5f shell has several states in r²SCAN, and a calculation can end in one that is up to 0.1 eV per atom above the lowest, with another gap and another ranking of the magnetic orders.", "r²SCAN puts the filled 5f levels of plutonium too high and the empty ones too low, so the real gap may be much wider than r²SCAN's, as it was by 1.5 to 2 eV in our tests of three dioxides.", "r²SCAN+rVV10 can choose the wrong magnetic order, or give one to a crystal that really has none."], "caution": "Some of these results are doubtful; see the notes after them.", "structure": {"cell": {"a": 7.422, "c": 20.954}, "sites": [["Ca", "3a", 0, 0, 0], ["Pu", "3b", 0, 0, 0.5], ["I", "18f", -0.0035, 0.3462, 0.0837]], "relaxed_in": "r²SCAN+rVV10", "starting_structure": "a guess, made by putting other elements into a known structure and scaling its cell"}, "values": {"electron_mass_mₑ": 5.8, "electron_masses_by_direction_mₑ": {"in the ab plane": 9.8, "along c": 3.2}, "electron_density_of_states_mass_mₑ": 3.8, "effective_density_of_conduction_states_at_300_K_per_cm3": 1.8e+20, "conduction_bottom_at": "zone-boundary point k = (0, 0, 1.5)", "distance_to_the_next_conduction_band_of_its_spin_eV": 0.17, "distance_to_the_conduction_bottom_of_the_other_spin_eV": 1.56, "hole_mass_mₑ": 2.8, "hole_masses_by_direction_mₑ": {"in the ab plane": 4.8, "along c": 1.5}, "hole_density_of_states_mass_mₑ": 2.6, "effective_density_of_valence_states_at_300_K_per_cm3": 1e+20, "valence_top_at": "Γ", "distance_to_the_next_valence_band_of_its_spin_eV": 0.02, "distance_to_the_valence_top_of_the_other_spin_eV": 0.18}, "ground_state": {"method": "r²SCAN+rVV10", "program": "dft", "energy_above_hull_meV_per_atom": 58, "magnetic_order": "ferromagnetic", "kind_of_order_is_decided_in_this_method": false}, "notes_on_the_results": {"notes": ["HSE06 puts the valence top near k = (0.2, 0.2, 0), so the holes' masses may differ from these.", "The gap of these bands, 0.44 eV, is well under HSE06's, 1.20, so their edges may be other states than the real ones, or have other shapes.", "The remaining notes are on the crystal's structure and ground state.", "The ground state's moments on plutonium are the spins alone, without the orbital moments that spin–orbit coupling brings. The real moments on plutonium, and their order, may be quite different, or they may vanish.", "The magnetic order is undecided, since the lowest states are too close to rank with confidence.", "The gap depends on the order: in r²SCAN+rVV10 and on the same k-points, another state, with opposed spins and no net moment, has a gap that is 0.09 eV wider."]}, "run_times": {"this_property": ["r²SCAN+rVV10 single point with band energies, 6 runs (8 atoms, 128 k-points, spin-polarised): from 38 s (bands at 14 k-points) to 2.5 min (bands at 320 k-points) on 16 vCPUs (Intel Xeon), summing to 10 min.", "BoltzTraP2, band interpolation and Boltzmann transport (8 atoms, 17 bands, 530 irreducible k-points): 40 s on 4 vCPUs (AMD EPYC).", "Together these used 2.7 vCPU-hours."]}}